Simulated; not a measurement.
{"formula": "YbCdGe", "space_group": "P-62m", "property": "band gap", "method": {"name": "HSE06, without phonons or spin–orbit coupling, but for the values that name the coupling", "program": "dft", "known_error": "In our tests HSE06 closed several narrow gaps, of up to 0.3 eV, and an optical one of 0.75 eV. A zero can also be false where the real crystal has a lower symmetry."}, "notes": ["The remaining notes are on the crystal's structure and ground state.", "r²SCAN binds trivalent Yb too weakly, by about 0.6 eV for each Yb atom beyond its usual error, and divalent YbCl₂ by 0.4, in our tests against measurement. It also puts Yb's filled 4f levels too high, which narrows the gap of a compound of divalent Yb or closes it."], "caution": "The crystal's structure or ground state is in some doubt; see the notes after the results.", "structure": {"cell": {"a": 7.264, "c": 4.382}, "sites": [["Yb", "3f", 0.4152, 0, 0], ["Cd", "3g", 0.7472, 0, 0.5], ["Ge", "1a", 0, 0, 0], ["Ge", "2d", "1/3", "2/3", 0.5]], "relaxed_in": "r²SCAN", "starting_structure": "a calculated one from the Materials Project"}, "values": {"band_gap_eV": 0.0, "band_gap_with_spin_orbit_eV": 0.0}, "ground_state": {"method": "r²SCAN", "program": "dft", "energy_above_hull_meV_per_atom": 0, "band_gap_eV": 0.0, "band_gap_with_spin_orbit_eV": 0.0, "magnetic_order": "none"}, "notes_on_the_results": {"notes": ["The valence and conduction bands overlap, by at least 0.22 eV.", "When HSE06 is made self-consistent with spin–orbit coupling, any gap is still under 0.05 eV.", "The remaining notes are on the crystal's structure and ground state.", "Learned potentials relaxed some other structures of this formula and put them higher, and DFT didn't calculate them, so one may still be lower.", "The ground state's bands, in r²SCAN, touch or overlap only slightly, and that functional can close a real gap.", "Spin–orbit coupling takes the ground state's density of states at the Fermi level from 0.15 to 1.32 per eV per atom. So large a change may come from a sharp peak, and is then unreliable."]}, "run_times": {"this_property": ["HSE06 single point with band energies (9 atoms, 96 k-points, bands at 7 k-points): 2.9 min on 16 vCPUs (AMD EPYC).", "HSE06+SOC single point with band energies (9 atoms, 96 k-points, bands at 2 k-points): 7.7 min on 32 vCPUs (AMD EPYC).", "Together these used 4.9 vCPU-hours."]}}